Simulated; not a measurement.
{"formula": "AgFeF5", "space_group": "C2/c", "property": "magnetic ground state among collinear orders", "method": {"name": "r²SCAN+U (U = 2.5 eV on Fe)", "program": "dft", "known_error": "On oxides and halides with a U in our tests, it told rightly whether a magnet has a net moment or is an antiferromagnet in 158 of 184, missed measured ordered moments by 0.3 μB on average, and gave an order to 10 of 11 that really have none. Its competing phases and elements may have used one too. Put on one zero, their energies agreed within 0.13 meV per atom in nine of ten, but about one magnetic run in fifty ended in another state."}, "notes": ["The moments are spins alone, and a site's is that within a sphere whose radius is about 0.4 of its atom's shortest bond."], "caution": "Some of these results are doubtful; see the notes after them.", "values": {"magnetic_order": "antiferromagnetic", "kind_of_order_is_decided_in_this_method": true, "net_moment_μB_per_formula_unit": 0.0, "site_moments_μB": {"Ag": [0.55, -0.55], "Fe": [4.01, -4.01]}, "list_of_orders": [{"order": "the ground state's order (spins opposed in all of the Ag–Fe pairs at 3.66 Å, all of the Ag–Ag pairs at 3.84 Å, all of the Fe–Fe pairs at 3.84 Å and all of the Ag–Fe pairs at 3.91 Å)", "energy_meV_per_magnetic_atom": -153}, {"order": "Ag opposed to Fe (spins opposed in all of the Ag–Fe pairs at 3.66 Å, none of the Ag–Ag pairs at 3.84 Å, none of the Fe–Fe pairs at 3.84 Å and all of the Ag–Fe pairs at 3.91 Å)", "energy_meV_per_magnetic_atom": -130}, {"order": "spins opposed in none of the Ag–Fe pairs at 3.66 Å, all of the Ag–Ag pairs at 3.84 Å, all of the Fe–Fe pairs at 3.84 Å and all of the Ag–Fe pairs at 3.91 Å", "energy_meV_per_magnetic_atom": -123}, {"order": "parallel spins", "energy_meV_per_magnetic_atom": 0}]}, "structure": {"cell": {"a": 7.322, "b": 7.829, "c": 7.677, "beta": 115.61}, "sites": [["Ag", "4a", 0, 0, 0], ["Fe", "4b", 0, 0.5, 0], ["F", "4e", 0, 0.4649, 0.25], ["F", "8f", 0.0289, 0.2608, 0.9776], ["F", "8f", 0.2086, 0.0273, 0.3774]], "relaxed_in": "r²SCAN+U (U = 2.5 eV on Fe)", "starting_structure": "a calculated one, made by putting other elements into a structure from the Materials Project or the Crystallography Open Database and relaxing it with the learned potential PET-OMat"}, "ground_state": {"method": "r²SCAN+U", "program": "dft", "energy_above_hull_meV_per_atom": 19}, "notes_on_the_results": {"notes": ["By their coarse meshes of k-points, the list's energies can be several meV off.", "Spins are opposed in all of the Ag–Fe pairs at 3.66 Å and in all of the Ag–Ag pairs at 3.84 Å. The spins form alternating (1 1 −1) layers, 2.5 Å apart. The pairs that F bridges at over 140° are Fe–F–Fe at 3.84 Å (164°), all opposed; and Ag–F–Fe at 3.91 Å (161°), all opposed.", "This is the lowest state found from 27 collinear starts. The list's distances and energies, per Ag or Fe atom, are from rougher runs with fewer k-points, on one structure close to the final one. With the two compared states relaxed and with the full k-points, this state lies 134 meV per Ag or Fe atom below parallel spins. The list leaves out further states, from −100 up.", "The crystal has moments on Ag, which has no U, and in our tests on such compounds the gap in r²SCAN+U was typically a third of HSE06's."]}}